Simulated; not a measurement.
{"formula": "Ca2Zr3O8", "space_group": "C2/m", "property": "point defect", "of": {"defect": "interstitial O"}, "method": {"name": "HSE06 supercell at one k-point, with the atoms held where r²SCAN left them after a search in PBEsol, and corrected for its size", "program": "VASP 6.6.1, with our DFT code for the band gap and the permittivities, and pydefect 0.10.1 for the correction"}, "notes": ["Charges from +4 to −2 were calculated, in a supercell of 65 atoms whose images lie 9.7 Å apart. There, at one mean-value k-point, away from Γ, VASP relaxed 22 defect structures with PBEsol, and then, with r²SCAN, the best at each charge that the defect held. A relaxation stops, often at its first step in the second functional, once it is predicted to gain under 4 meV more in the first or 8 meV in the second, and that gain is counted. One that runs out of steps may have up to 50 meV left. The size correction (after Kumagai and Oba) uses a static permittivity of 10.7 to 19.2 by axis.", "VASP then ran HSE06 on six of the defect's structures and on the perfect cell, with the atoms held. Those are the states that were stable in r²SCAN or might become so, and the hybrid hasn't tested any other charge. The valence-band top is the perfect cell's highest level, moved by r²SCAN's step from its k-point to the true top, and the gap of 5.4 eV is HSE06's by our DFT code.", "Each charge's spin was chosen at a k-point that splits degenerate levels, and in PBEsol unless another came close there, so a higher one may be the true one. Only its likeliest places were calculated, so a lower one may have been missed. Only the nearest neighbours are listed, so longer bonds may be left out.", "The remaining notes are on the crystal's structure and ground state.", "The gap in r²SCAN is typically 20 to 30% too narrow, by our tests."], "caution": "Some of these results are doubtful; see the notes after them.", "structure": {"cell": {"a": 11.301, "b": 6.514, "c": 5.422, "beta": 111.2}, "sites": [["Ca", "4i", 0.2799, 0, 0.849], ["Zr", "2a", 0, 0, 0], ["Zr", "4h", 0, 0.2639, 0.5], ["O", "4i", 0.1017, 0, 0.4138], ["O", "4i", 0.3968, 0, 0.5687], ["O", "8j", 0.1109, 0.2185, 0.8974]], "relaxed_in": "r²SCAN", "starting_structure": "a calculated one from the Open Quantum Materials Database"}, "values": {"host_band_gap_eV": 5.39, "stable_charges": [2, 1, 0, -2], "further_charges_may_be_stable": true, "transition_levels": [{"charges": "+2/+1", "above_valence_band_eV": 1.14, "below_conduction_band_eV": 4.25}, {"charges": "+1/0", "above_valence_band_eV": 1.17, "below_conduction_band_eV": 4.22}, {"charges": "0/-2", "above_valence_band_eV": 3.06, "below_conduction_band_eV": 2.34}]}, "ground_state": {"method": "r²SCAN", "program": "our DFT code", "energy_above_hull_meV_per_atom": 59, "magnetic_order": "none"}, "notes_on_the_results": {"notes": ["As the Fermi level rises through the gap, the defect's charge goes from +2 to +1, then 0, then −2. (+2/+1) lies 1.14 eV above the valence-band top and 4.25 eV below the conduction-band bottom. (+1/0) lies 1.17 eV above the valence-band top and 4.22 eV below the conduction-band bottom. (0/−2) lies 3.06 eV above the valence-band top and 2.34 eV below the conduction-band bottom. It takes more than one electron at once, but there the charge −1 lies 0.00 eV higher, so near that a negative U isn't shown.", "Counting from the valence-band top, the study from r²SCAN's energies, in the same gap, has (+2/+1) at 1.05 eV; (+1/0) at 1.13 eV; (0/−1) at 2.82 eV; (−1/−2) at 3.09 eV.", "At a charge of −2, it has 2 Zr at 1.97 to 2.05 Å, 1 Ca at 2.15 Å and 1 O at 2.35 Å, and one O atom has moved 0.9 Å away from it. At a charge of 0, it has 1 O at 1.51 Å, and one O atom has moved 0.9 Å away from it. At a charge of +1, with one unpaired electron and 90% of the atoms' spin on two O, it has 1 O at 1.36 Å. At a charge of +2, it has 2 O at 1.49 Å.", "At a charge of +3, HSE06 leaves a force of 2.4 eV/Å, net of any in the perfect cell, on an atom of a localised state that misses being stable by 0.33 eV, so that state might gain up to some tenths of an eV by relaxing.", "Not every starting structure settled in the search for a distortion that traps a hole at a charge of −2, so a lower state at a charge of −1 may have been missed.", "The charge +1 is stable by only 0.02 eV, which is within this method's error, so it may not be stable at all. HSE06 often makes so wide a gap too narrow, by a few tenths of an eV or, in the widest, by over 2 eV, so levels may lie further from one edge or both than is given, and one just inside the true gap may be missed.", "The remaining notes are on the crystal's structure and ground state.", "Learned potentials relaxed some other structures of this formula and put them higher, and DFT didn't calculate them, so one may still be lower."], "on_the_method": {"known_error": "This sort of defect wasn't checked systematically, but donors' levels deeper than 0.1 eV were 0.3 eV from measured ones on average, and anion vacancies' 0.5 eV."}}, "run_times": {"this_property": ["Our DFT code, r²SCAN single point (13 atoms, 60 k-points): 6 s on 4 vCPUs (Intel Xeon Platinum 8488C).", "Our DFT code, HSE06 single point with band energies (13 atoms, 30 k-points, bands at 6 k-points): 40 s on 16 vCPUs (AMD EPYC).", "Our DFT code, r²SCAN single point with band energies (13 atoms, 135 k-points, bands at 4 k-points): 13 s on 4 vCPUs (Intel Xeon 6975P-C).", "Our DFT code, r²SCAN DFPT Γ-point phonons, permittivity and Born charges with their ground state (13 atoms, 60 k-points, further k-points of its own for the field's response): 16 s on 16 vCPUs (AMD EPYC).", "pydefect, finite-size charge corrections, 36 runs: 2 to 8 s each on 4 vCPUs, summing to 1.7 min.", "Its runs, timed or not, include those on the perfect crystal, and the semilocal search for the defect's structures."]}}